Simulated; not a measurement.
{"formula": "BaSO3", "space_group": "Pm", "property": "Raman spectrum", "method": {"name": "harmonic modes at Γ, from force constants, Born charges and Raman tensors by perturbation theory in r²SCAN, with Placzek's formula for a powder's areas at 532 nm and 300 K, off resonance", "program": "The DFT code, with our own scripts for the modes, their symmetries and their areas", "known_error": "In our tests on 40 insulators, half of 110 measured Raman lines were met within 1.4%, and nine in ten within 7%; the line of largest area was the one that is measured strongest in 8 of 10 crystals (whose spectra we took from memory), and no efficiency was set against a measured one."}, "notes": ["Strongest means of largest area. Widths aren't calculated, and a narrow line may stand taller.", "Only a few kinds of bond are examined in naming a mode's motion, so it may also stretch others.", "Stability away from Γ wasn't calculated.", "The remaining notes are on the crystal's structure and ground state.", "The gap in r²SCAN is typically 20 to 30% too narrow, by our tests."], "caution": "The crystal's structure or ground state is in some doubt; see the notes after the results.", "structure": {"cell": {"a": 4.662, "b": 5.49, "c": 6.842, "beta": 107.72}, "sites": [["Ba", "1a", 0, 0, 0], ["Ba", "1b", 0.3023, 0.5, 0.5545], ["S", "1a", 0.7249, 0, 0.4558], ["S", "1b", 0.5004, 0.5, 0.0907], ["O", "1a", 0.3807, 0, 0.4061], ["O", "1b", 0.1924, 0.5, 0.1302], ["O", "2c", 0.4853, 0.279, 0.9504], ["O", "2c", 0.8289, 0.2204, 0.598]], "relaxed_in": "r²SCAN", "starting_structure": "a calculated one from the Alexandria database"}, "values": {"lines_allowed_by_symmetry": 27, "strongest_line_cm-1": 961, "strongest_line_percent_of_area": 24, "strongest_line_efficiency_1e-9_per_cm_per_sr": 47, "total_efficiency_1e-9_per_cm_per_sr": 200, "lines": [{"frequency_cm-1": 53, "symmetry": "A′", "area_percent_of_strongest": 34, "kinetic_energy_and_motion": "Ba 64%, O 20%, S 16%"}, {"frequency_cm-1": 77, "symmetry": "A″", "area_percent_of_strongest": 1, "kinetic_energy_and_motion": "Ba 73%"}, {"frequency_cm-1": 96, "symmetry": "A′", "area_percent_of_strongest": 12, "kinetic_energy_and_motion": "Ba 90%"}, {"frequency_cm-1": 121, "symmetry": "A″", "area_percent_of_strongest": 7, "kinetic_energy_and_motion": "O 53%, S 24%, Ba 23%"}, {"frequency_cm-1": 124, "symmetry": "A′", "area_percent_of_strongest": 3, "kinetic_energy_and_motion": "O 39%, S 33%, Ba 29%"}, {"frequency_cm-1": 132, "symmetry": "A′", "area_percent_of_strongest": 7, "kinetic_energy_and_motion": "O 44%, Ba 29%, S 27%"}, {"frequency_cm-1": 136, "symmetry": "A″", "area_percent_of_strongest": 7, "kinetic_energy_and_motion": "O 40%, S 32%, Ba 27%; shifts SO₃ groups"}, {"frequency_cm-1": 139, "symmetry": "A′", "area_percent_of_strongest": 4, "kinetic_energy_and_motion": "Ba 40%, O 35%, S 24%; shifts SO₃ groups"}, {"frequency_cm-1": 158, "symmetry": "A″", "area_percent_of_strongest": 5, "kinetic_energy_and_motion": "O 88%; turns SO₃ groups"}, {"frequency_cm-1": 162, "symmetry": "A′", "area_percent_of_strongest": 11, "kinetic_energy_and_motion": "O 51%, S 39%; shifts SO₃ groups"}, {"frequency_cm-1": 168, "symmetry": "A″", "area_percent_of_strongest": 5, "kinetic_energy_and_motion": "O 95%; turns SO₃ groups"}, {"frequency_cm-1": 186, "symmetry": "A″", "area_percent_of_strongest": 14, "kinetic_energy_and_motion": "O 97%; turns SO₃ groups"}, {"frequency_cm-1": 194, "symmetry": "A′", "area_percent_of_strongest": 10, "kinetic_energy_and_motion": "O 91%; turns SO₃ groups"}, {"frequency_cm-1": 194, "symmetry": "A″", "area_percent_of_strongest": 12, "kinetic_energy_and_motion": "O 98%; turns SO₃ groups"}, {"frequency_cm-1": 202, "symmetry": "A′", "area_percent_of_strongest": 5, "kinetic_energy_and_motion": "O 95%; turns SO₃ groups"}, {"frequency_cm-1": 482, "symmetry": "A″", "area_percent_of_strongest": 43, "kinetic_energy_and_motion": "O 87%; bends SO₃ groups"}, {"frequency_cm-1": 487, "symmetry": "A′", "area_percent_of_strongest": 24, "kinetic_energy_and_motion": "O 88%; bends SO₃ groups"}, {"frequency_cm-1": 489, "symmetry": "A″", "area_percent_of_strongest": 8, "kinetic_energy_and_motion": "O 88%; bends SO₃ groups"}, {"frequency_cm-1": 498, "symmetry": "A′", "area_percent_of_strongest": 10, "kinetic_energy_and_motion": "O 87%; bends SO₃ groups"}, {"frequency_cm-1": 623, "symmetry": "A′", "area_percent_of_strongest": 3, "kinetic_energy_and_motion": "O 67%, S 33%; bends SO₃ groups"}, {"frequency_cm-1": 626, "symmetry": "A′", "area_percent_of_strongest": 6, "kinetic_energy_and_motion": "O 70%, S 30%; bends SO₃ groups"}, {"frequency_cm-1": 900, "symmetry": "A″", "area_percent_of_strongest": 6, "kinetic_energy_and_motion": "O 59%, S 41%; stretches S–O antisymmetrically"}, {"frequency_cm-1": 901, "symmetry": "A′", "area_percent_of_strongest": 14, "kinetic_energy_and_motion": "O 62%, S 38%; stretches S–O antisymmetrically"}, {"frequency_cm-1": 923, "symmetry": "A′", "area_percent_of_strongest": 40, "kinetic_energy_and_motion": "O 62%, S 38%; stretches S–O antisymmetrically"}, {"frequency_cm-1": 925, "symmetry": "A″", "area_percent_of_strongest": 17, "kinetic_energy_and_motion": "O 59%, S 40%; stretches S–O antisymmetrically"}, {"frequency_cm-1": 945, "symmetry": "A′", "area_percent_of_strongest": 16, "kinetic_energy_and_motion": "O 71%, S 29%; stretches S–O"}, {"frequency_cm-1": 961, "symmetry": "A′", "area_percent_of_strongest": 100, "kinetic_energy_and_motion": "O 69%, S 31%; stretches S–O"}], "optical_modes_by_where_symmetry_allows_them": {"Raman and infrared": "16A′ + 11A″"}, "mean_electronic_permittivity": 2.94}, "ground_state": {"method": "r²SCAN", "program": "dft", "energy_above_hull_meV_per_atom": 100, "magnetic_order": "none"}, "notes_on_the_results": {"notes": ["In the vibration at 961 cm⁻¹, with the largest move of an atom taken as 0.1 Å, the first-order changes of length include +0.02 to +0.14 Å for S–O (1.54 Å long) and −0.04 to 0.00 Å for Ba–O (2.78 to 2.99 Å long, and changing most at 2.78).", "For the three strongest lines, the sites with at least 15% of the kinetic energy are: O3 (34%), O4 (33%), S2 (16%) and S1 (15%) in the A′ line at 961 cm⁻¹; O4 (33%) and O1 (29%) in the A″ line at 482 cm⁻¹; O1 (47%) and S1 (30%) in the A′ line at 923 cm⁻¹. An element's sites are numbered in the structure's order.", "Polar modes are given at their transverse frequencies, with only the Raman area that is scattered within about 15 cm⁻¹ of those. Their longitudinal and oblique waves scatter at other frequencies, up to 992 cm⁻¹, and are left out of the lines, the total and the shares.", "The remaining notes are on the crystal's structure and ground state.", "Another structure of this formula, one from the Materials Project in space group P2_1/m, lies 14 meV per atom below the crystal."]}, "run_times": {"this_property": ["r²SCAN DFPT Γ-point phonons, permittivity and Born charges with their ground state (10 atoms, 60 k-points, further k-points of its own for the field's response): 35 s on 16 vCPUs (Intel Xeon).", "r²SCAN DFPT Raman tensors and χ⁽²⁾ with their ground state (10 atoms, 36 k-points, 60-point k-mesh for the density and further k-points of its own for the field's response): 54 s on 16 vCPUs (Intel Xeon).", "Together these used 24 vCPU-minutes."]}}